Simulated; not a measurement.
{"formula": "Ba2Ag8S7", "space_group": "Pmn2_1", "property": "refractive index and optical absorption", "method": {"name": "r²SCAN by independent particles, moved to HSE06's gap, without excitons, local fields, phonons or spin–orbit coupling", "program": "dft", "known_error": "In our tests on 54 crystals with direct gaps over 1.2 eV, it missed the refractive index measured below the gap by 3% on average, while Abbe numbers were about a quarter too high, and absorption near the edge was often only half the measured."}, "notes": ["Local fields, which are strong in a molecule or a molecular ion, would lower the index most along its bonds, and can halve the birefringence.", "The onsets share the error of HSE06's gap. In our tests on 80 compounds of Cu or Ag, HSE06 missed the measured gap by 0.35 eV on average, and was usually too narrow.", "The remaining notes are on the crystal's structure and ground state.", "r²SCAN puts Cu's and Ag's filled d levels too high, so such a compound's gap is typically 0.6 to 1.1 eV too narrow, and can close."], "caution": "Some of these results are doubtful; see the notes after them.", "structure": {"cell": {"a": 15.864, "b": 10.864, "c": 4.422}, "sites": [["Ag", "2a", 0, 0.08, 0], ["Ag", "2a", 0, 0.7053, 0.0966], ["Ag", "4b", 0.1065, 0.9837, 0.4936], ["Ag", "4b", 0.1454, 0.7017, 0.4845], ["Ag", "4b", 0.212, 0.8708, 0.9923], ["Ba", "4b", 0.1363, 0.3807, 0.9887], ["S", "2a", 0, 0.2996, 0.4828], ["S", "2a", 0, 0.4973, 0.4909], ["S", "2a", 0, 0.8066, 0.6046], ["S", "4b", 0.1539, 0.0814, 0.0031], ["S", "4b", 0.2209, 0.6464, 0.9913]], "relaxed_in": "r²SCAN", "starting_structure": "a calculated one from the Materials Project"}, "values": {"refractive_index_at_long_wavelengths": 2.63, "electronic_permittivity": 6.91, "refractive_index_at_589_nm": 3.0, "refractive_index_at_589_nm_by_polarisation": {"along a": 2.85, "along b": 3.07, "along c": 3.07}, "birefringence_at_long_wavelengths": 0.095, "birefringence_at_589_nm": 0.22, "abbe_number": null, "onset_of_direct_absorption_at_1_per_μm_eV": 2.15, "onset_above_band_gap_eV": 0.18, "onset_of_direct_absorption_at_10_per_μm_eV": 2.64, "direct_absorption_at_589_nm_per_μm": 0.6, "efficiency_of_an_ideal_solar_cell_0.5_μm_thick_by_direct_absorption_percent": 17.9}, "ground_state": {"method": "r²SCAN", "program": "dft", "energy_above_hull_meV_per_atom": 0, "magnetic_order": "none"}, "notes_on_the_results": {"notes": ["Every transition is moved up by 0.58 eV, which makes the least direct gap 2.05 eV, as in HSE06. The band gap in HSE06 is 1.96 eV, and without phonons nothing is absorbed between the two.", "The transition across r²SCAN's least direct gap, at Γ, is weak: its Kane energy 2|p|²/m is 0.26 eV, as a mean over polarisations (0.00 along a, 0.00 along b and 0.79 along c). The first transition at that point whose mean Kane energy is 1 eV or more lies 0.45 eV higher.", "Some polarisation reaches 1 per μm at 2.08 eV, and at 2.46 eV all of them do, a spread of 0.38 eV. By axis, it is first reached at 2.46 eV along a, 2.15 eV along b and 2.08 eV along c.", "Up to 9 eV, the mean ε₂, smoothed by 0.1 eV, has a peak of 7.6 at 5.2 eV.", "Light of 589 nm lies above the direct gap, so the index there is the real part of a complex one, which we haven't tested and which can change fast with the wavelength. The mean index rises by 0.4585 from 656 to 486 nm, for an Abbe number of 4.4, which doesn't count, since the crystal absorbs at or near those wavelengths.", "Sunlight (AM1.5G) offers 15.4 mA/cm² above the band gap of 1.96 eV, of which a film 500 nm thick on a mirror, with no reflection at its front, absorbs 11.7 by direct transitions. With only the radiative loss of a perfect absorber with that gap, a film's efficiency would be 17.9%."]}, "run_times": {"this_property": ["HSE06 single point with band energies (34 atoms, 12 k-points, bands at 6 k-points): 3.0 min on 32 vCPUs (Intel Xeon).", "r²SCAN single point with independent-particle optics (34 atoms, 30 k-points, 376 bands, k·p interpolation between the k-points): 11 min on 4 vCPUs (Intel Xeon).", "r²SCAN single point with independent-particle optics (34 atoms, 30 k-points, 1 k-point for the optics, 69 empty bands): 61 s on 16 vCPUs (AMD EPYC).", "Together these used 2.6 vCPU-hours."]}}